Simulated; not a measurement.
{"formula": "LaNi2O4", "space_group": "C2/c", "property": "refractive index and optical absorption", "method": {"name": "r²SCAN+U by independent particles, moved to HSE06's gap, without excitons, local fields, phonons or spin–orbit coupling", "program": "dft", "known_error": "We have no test on magnets, and in our tests on 54 other crystals with direct gaps over 1.2 eV, it missed the refractive index measured below the gap by 3% on average."}, "notes": ["Those differ slightly, which adds to the error of any difference between the runs, and can by itself fail a check.", "The onsets share the error of HSE06's gap. In our tests on 44 magnetic insulators of 3d metals, HSE06 missed the measured gap, mostly an edge of absorption, by 0.7 eV on average, and was usually too wide.", "Coordinates of k are in the reciprocal axes of the conventional cell.", "The remaining notes are on the crystal's structure and ground state.", "In our tests on oxides of divalent Mn or Ni, the gap in r²SCAN with a U was mostly too narrow, by up to 1.8 eV.", "r²SCAN+U can choose the wrong magnetic order, or give one to a crystal that really has none.", "With a U, an order of the d orbitals can distort a crystal far more than it really does."], "caution": "Some of these results are doubtful; see the notes after them.", "values": {"refractive_index_at_long_wavelengths": 2.32, "electronic_permittivity": 5.38, "refractive_index_at_589_nm": 2.54, "refractive_index_at_589_nm_by_polarisation": {"at 3° from c": 2.14, "nearly perpendicular to the bc plane": 2.68, "along b": 2.76}, "birefringence_at_long_wavelengths": 0.434, "birefringence_at_589_nm": 0.625, "abbe_number": null, "onset_of_direct_absorption_at_1_per_μm_eV": 2.34, "onset_above_band_gap_eV": 0.26, "onset_of_direct_absorption_at_10_per_μm_eV": 2.7, "direct_absorption_at_589_nm_per_μm": 0.33, "efficiency_of_an_ideal_solar_cell_0.5_μm_thick_by_direct_absorption_percent": 15.7}, "structure": {"cell": {"a": 7.595, "b": 9.852, "c": 5.862, "beta": 129.94}, "sites": [["La", "4e", 0, 0.3708, 0.25], ["Ni", "4a", 0, 0, 0], ["Ni", "4c", 0.25, 0.25, 0], ["O", "8f", 0.1054, 0.1795, 0.5988], ["O", "8f", 0.2143, 0.4338, 0.8058]], "relaxed_in": "r²SCAN+U (U = 2.4 eV on Ni)", "starting_structure": "a guess, made by putting other elements into another crystal's structure, and relaxing or resizing it with learned potentials"}, "ground_state": {"method": "r²SCAN+U", "program": "dft", "energy_above_hull_meV_per_atom": 148, "magnetic_order": "ferromagnetic"}, "notes_on_the_results": {"notes": ["Every transition is moved up by 1.19 eV, which makes the least direct gap 2.09 eV, as in HSE06. That is also its band gap.", "The transition across r²SCAN+U's least direct gap, at the zone-boundary point k = (0, 1, 0), is weak: its Kane energy 2|p|²/m is 0.12 eV, as a mean over polarisations. The first transition at that point whose mean Kane energy is 1 eV or more lies 2.19 eV higher.", "Some polarisation reaches 1 per μm at 2.11 eV, and at 2.63 eV all of them do, a spread of 0.53 eV. The first polarisation lies at 50° from a and the last at 9° from c, 88° apart.", "Up to 9 eV, the mean ε₂, smoothed, has peaks of 2.7 at 2.9 eV, 4.6 at 4.6 eV, 3.3 at 6.2 eV and 4.0 at 7.5 eV.", "Light of 589 nm lies above the direct gap, so the index there is the real part of a complex one, which we haven't tested and which can change fast with the wavelength. The mean index rises by 0.2823 from 656 to 486 nm, for an Abbe number of 5.5, which doesn't count, since the crystal absorbs at or near those wavelengths.", "Sunlight (AM1.5G) offers 12.8 mA/cm² above the band gap of 2.09 eV, of which a film 500 nm thick on a mirror, with no reflection at its front, absorbs 9.6. With only the radiative loss of a perfect absorber with that gap, a film's efficiency would be 15.7%. That is as uncertain as the absorption near the edge.", "The shift exceeds the gap that it corrects, so the strength of the absorption near the edge is uncertain. Where that absorption is strong, the index is uncertain too, even at long wavelengths. In a magnet one shift for all transitions is crude, and those within an ion's own shell, which colour many such crystals, are missing. r²SCAN+U misplaces the f levels of La, so the transitions from or to them are unreliable.", "The remaining notes are on the crystal's structure and ground state.", "The crystal's relaxation began in space group I4_1/a with 14 atoms in the primitive cell, and didn't keep that symmetry.", "The gap depends on the magnetic order: on the k-points of the final runs in r²SCAN+U, an order with opposed spins at +1.3 meV per Ni has a gap about 0.4 eV wider than the given order's."]}, "run_times": {"this_property": ["HSE06 single point with band energies, 2 runs (14 atoms, 48 k-points, bands at 3 k-points, spin-polarised): 5.3 to 24 min each on 16 vCPUs (AMD EPYC).", "PBEsol+U single point (14 atoms, 3×3×3 k-mesh, spin-polarised): 18 s on 4 vCPUs (AMD EPYC).", "PBEsol+U search for the lowest filling of the orbitals (14 atoms, 3×3×3 k-mesh, spin-polarised, light settings): 1.9 min on 4 vCPUs (AMD EPYC).", "PBEsol+U single point (14 atoms, 3×3×3 k-mesh, spin-polarised): 10 s on 4 vCPUs (AMD EPYC).", "r²SCAN+U single point with independent-particle optics, 2 runs (14 atoms, 252 k-points, spin-polarised): 98 s (1 k-point for the optics, 62 empty bands) and 21 min (83 empty bands) on 16 vCPUs (AMD EPYC).", "Together these used 14 vCPU-hours."]}}